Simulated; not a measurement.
{"formula": "Na3ErCl6", "space_group": "P2_1/c", "property": "electric field gradients and quadrupole couplings", "method": {"name": "r²SCAN+rVV10", "program": "our DFT code", "known_error": "In our tests on 74 crystals, 83 quadrupole couplings of various elements lay typically 10% from the measured ones, and within 25% four times in five, though small ones can be far off."}, "notes": ["The gradients are for atoms at rest. Vzz is the tensor's principal value of largest size. A coupling is the size of eQVzz/h, for the isotope's tabulated quadrupole moment Q (Stone, IAEA, INDC(NDS)-0833, 2021). A site's number counts its element's sites in the structure's order.", "Any hyperfine field from the 4f moments of Er is left out.", "The remaining notes are on the crystal's structure and ground state.", "Only estimates put some other structures of this formula higher, so one may still be lower. They rest partly on a stored DFT result in VASP's r²SCAN+rVV10, shifted by a fit to the scale of our DFT code's r²SCAN+rVV10, and partly on a structure that a learned potential relaxed, and DFT didn't.", "Er is calculated as trivalent, with its 4f electrons held in the core, so their moment and levels are left out. Its PAW file is pslibrary's, regenerated with an added f projector that was set by agreement with VASP.", "The gap in r²SCAN+rVV10 is usually too narrow, but the 4f levels that are left out, above all Pr's and Tb's, can really lie inside a wide gap, and make the real one narrower still."], "caution": "Some of these results are doubtful; see the notes after them.", "structure": {"cell": {"a": 6.677, "b": 7.204, "c": 11.895, "beta": 123}, "sites": [["Na", "2a", 0, 0, 0], ["Na", "4e", 0.2083, 0.0887, 0.7428], ["Er", "2d", 0.5, 0, 0.5], ["Cl", "4e", 0.114, 0.1796, 0.4317], ["Cl", "4e", 0.254, 0.6934, 0.4217], ["Cl", "4e", 0.4051, 0.0604, 0.2589]], "relaxed_in": "r²SCAN+rVV10", "starting_structure": "a measured one from the Crystallography Open Database"}, "values": {"sites": {"Na1": {"Vzz_1e21_V_per_m2": 0.35, "asymmetry": 0.32, "isotope": "23Na", "quadrupole_coupling_size_MHz": 0.882, "highest_NQR_line_MHz": 0.449}, "Na2": {"Vzz_1e21_V_per_m2": -0.55, "asymmetry": 0.83, "isotope": "23Na", "quadrupole_coupling_size_MHz": 1.37, "highest_NQR_line_MHz": 0.761}, "Er": {"Vzz_1e21_V_per_m2": null}, "Cl1": {"Vzz_1e21_V_per_m2": 2.72, "asymmetry": 0.35, "Vzz_axis": "towards a neighbouring Er", "isotope": "35Cl", "quadrupole_coupling_size_MHz": 5.38, "highest_NQR_line_MHz": 2.74}, "Cl2": {"Vzz_1e21_V_per_m2": 3.94, "asymmetry": 0.43, "Vzz_axis": "towards a neighbouring Er", "isotope": "35Cl", "quadrupole_coupling_size_MHz": 7.78, "highest_NQR_line_MHz": 4.01}, "Cl3": {"Vzz_1e21_V_per_m2": -3.2, "asymmetry": 0.94, "Vzz_axis": "at 83° to its shortest bond (to Er)", "isotope": "35Cl", "quadrupole_coupling_size_MHz": 6.32, "highest_NQR_line_MHz": 3.6}}}, "ground_state": {"method": "r²SCAN+rVV10", "program": "our DFT code", "energy_above_hull_meV_per_atom": 0, "magnetic_order_without_4f_moments": "none"}, "notes_on_the_results": {"notes": ["In 10²¹ V/m², Vzz comes out as −2.57 (asymmetry 0.69) at Er. That isn't given as a value, since the 4f electrons are frozen as a round shell, which leaves out their own gradient.", "By Löwdin's projections, Cl1's p orbital along the axis of Vzz holds 1.82 electrons, and the two across it 1.89 each on average; Cl2's p orbital along the axis of Vzz holds 1.82 electrons, and the two across it 1.90 each on average; Cl3's p orbital along the axis of Vzz holds 1.91 electrons, and the two across it 1.85 each on average. These counts move charge from anions to cations, so they compare only between sites with like neighbours, and to about 0.03 electron. In our tests an imbalance of under 0.2 electron followed the gradient poorly.", "Where the asymmetry is near 1, Vzz's sign and axis say little."]}, "run_times": {"this_property": ["Our DFT code, r²SCAN+rVV10 single point with electric field gradients (20 atoms, 90 k-points): 16 s on 16 vCPUs (AMD EPYC).", "Our DFT code, r²SCAN+rVV10 single point (20 atoms, 90 k-points): 27 s on 16 vCPUs (AMD EPYC).", "Together these used 11 vCPU-minutes."]}}